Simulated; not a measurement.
{"formula": "YNi4Au", "space_group": "F-43m", "property": "optical response and colour of a metal", "method": {"name": "r²SCAN", "program": "dft", "known_error": "In our tests on 21 metals, its reflectance near 633 nm missed the measured one by 4 percentage points in the median, but by 19 to 28 in copper, TiN and AuAl₂, and in an earlier test by 38 in VN."}, "notes": ["The spectrum is that of independent particles, without local fields or spin–orbit coupling. The free electrons' damping isn't calculated, but taken as 0.1 eV. The transitions between bands are smeared by 0.1 eV, and their lifetimes, which would smooth peaks and dips, are left out.", "A reflectance is a flat surface's at normal incidence, and the colour is that of its mirror reflection in daylight. They and ε are means over polarisations. The film is free-standing and has that mean ε, and the sunlight is AM1.5G. The sphere is far smaller than the wavelength, and a value for a range is a mean over photon energy.", "These are the figures of the magnetic order that is given, and can change much with that order. The plasma energy and colour can be far off if the moments are false.", "The lowest plasmon is taken as the first energy at which ε₁ rises through zero with an ε₂ under 2, or under 5 if that zero is sharp."], "caution": "The crystal's structure or ground state is in some doubt; see the notes after the results.", "values": {"unscreened_plasma_energy_of_free_electrons_eV": 3.24, "lowest_plasmon_eV": null, "interband_onset_eV": null, "reflectance_percent": {"450 nm": 57, "550 nm": 65, "633 nm": 66, "650 nm": 66}, "permittivity_at_633_nm": {"ε1": -11, "ε2": 25}, "interband_ε2": {"0.5 eV": 61, "0.75 eV": 46, "1 eV": 52, "1.25 eV": 41, "1.5 eV": 39, "2 eV": 24, "3 eV": 8.4, "5 eV": 6.1}, "plasmonic_quality_−ε1/ε2_at_633_nm": 0.43, "colour_CIELAB": {"L*": 85, "a*": -2, "b*": 8, "C*": 8}, "sunlight_absorbed_by_an_opaque_piece_percent": 37, "daylight_through_a_10_nm_film_percent": 22, "absorption_of_a_small_sphere_in_water_um2_per_um3": {"400 to 700 nm": 20, "700 to 1350 nm": 3.6}, "mean_interband_ε2_from_800_to_2500_nm": 47}, "structure": {"cell": {"a": 6.924}, "sites": [["Y", "4a", 0, 0, 0], ["Ni", "16e", 0.624, 0.624, 0.624], ["Au", "4c", 0.25, 0.25, 0.25]], "relaxed_in": "r²SCAN", "starting_structure": "a calculated one, made by putting other elements into a structure from the Materials Project or the Crystallography Open Database and relaxing it with the learned potential PET-OMat"}, "ground_state": {"method": "r²SCAN", "program": "dft", "energy_above_hull_meV_per_atom": 32, "magnetic_order": "ferromagnetic"}, "notes_on_the_results": {"notes": ["The mean ε₁ first rises through zero at 0.64 eV, but with an ε₂ of 51 that is too damped to count as a plasmon. The mean ε has no plasmon up to 24 eV.", "Up to 8 eV, the mean ε₂ of the transitions between bands has a local peak of 8.6 at 5.6 eV. It is already over 1 at 0.3 eV, the lowest energy that is looked at, so no onset is given.", "Between 0.5 and 5 eV, a small sphere of it in water absorbs with its most prominent peak at 4.88 eV, where its cross-section for each volume is 69 μm² per μm³ and ε is −0.54 + 6.2i. The sphere's plasmon needs ε₁ near −3.5 and a small ε₂.", "The remaining notes are on the crystal's structure and ground state.", "DFT often gives a metal weak moments that the real one lacks, so this one's may not be real."]}, "run_times": {"this_property": ["r²SCAN single point with independent-particle optics (6 atoms, 10×10×10 k-mesh, 104 bands, k·p interpolation between the k-points, spin-polarised): 87 s on 4 vCPUs (AMD EPYC)."]}}